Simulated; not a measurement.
{"formula": "HfHTeBr", "space_group": "R3m", "property": "effective masses", "method": {"name": "r²SCAN+rVV10 without spin–orbit coupling or phonons, as the bare bands' conductivity masses, averaged over each edge's carriers at 300 K", "program": "The DFT code and BoltzTraP2 26.3.1", "known_error": "In our tests against HSE06 with spin–orbit coupling, r²SCAN's mean masses were 8% off for the electrons of 12 semiconductors and 13% off for the holes of nine, which were mostly too light."}, "notes": ["A carrier's mass is the harmonic mean over directions.", "The distance to the next band is the least at one k-point, among the states within 0.1 eV of the edge.", "Spin–orbit coupling on its heavy atoms can change the masses markedly.", "Coordinates of k are in the reciprocal axes of the conventional cell.", "The remaining notes are on the crystal's structure and ground state.", "The gap in r²SCAN+rVV10 is typically 20 to 30% too narrow, by our tests.", "With spin–orbit coupling a gap in r²SCAN+rVV10 is usually too narrow, so it needn't be nearer the real one than the gap without."], "structure": {"cell": {"a": 3.649, "c": 21.648}, "sites": [["Hf", "3a", 0, 0, 0], ["H", "3a", 0, 0, 0.3349], ["Te", "3a", 0, 0, 0.577], ["Br", "3a", 0, 0, 0.7533]], "relaxed_in": "r²SCAN+rVV10", "starting_structure": "a calculated one from the Alexandria database"}, "values": {"electron_mass_mₑ": 0.66, "electron_masses_by_direction_mₑ": {"in the ab plane": 0.89, "along c": 0.43}, "electron_density_of_states_mass_mₑ": 2.6, "effective_density_of_conduction_states_at_300_K_per_cm3": 1e+20, "conduction_bottom_at": "near k = (0.21, 0.01, 0.08)", "distance_to_the_next_conduction_band_eV": 0.56, "hole_mass_mₑ": 0.73, "hole_masses_by_direction_mₑ": {"in the ab plane": 0.58, "along c": 1.6}, "hole_density_of_states_mass_mₑ": 2.7, "effective_density_of_valence_states_at_300_K_per_cm3": 1.1e+20, "valence_top_at": "near k = (0.07, 0.02, 1.5)", "distance_to_the_next_valence_band_eV": 0.12}, "ground_state": {"method": "r²SCAN+rVV10", "program": "dft", "energy_above_hull_meV_per_atom": 0, "magnetic_order": "none"}, "run_times": {"this_property": ["r²SCAN+rVV10 single point with band energies, 7 runs (4 atoms, 128 k-points): from 7 s (bands at 2 k-points) to 26 s (bands at 320 k-points) on 4 vCPUs (Intel Xeon), summing to 2.0 min.", "BoltzTraP2, band interpolation and Boltzmann transport (4 atoms, 3 bands, 660 irreducible k-points): 54 s on 4 vCPUs (AMD EPYC).", "Together these used 12 vCPU-minutes."]}}